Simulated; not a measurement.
{"formula": "MgMn3Se4", "space_group": "Pmn2_1", "property": "Bader charges", "method": {"name": "r²SCAN+rVV10, with Bader's analysis of the density", "program": "our DFT code", "known_error": "In our tests on over 100 crystals, our DFT code's and VASP's mean charges of an element differed by 0.01 e in the median, and by about 0.3 e at most, in perchlorates, where our DFT code's match a calculation with all the electrons."}, "notes": ["A Bader charge is not an oxidation state: in a salt it's usually smaller, and in an alloy it also counts how the atoms share the space.", "Our own script averages the atoms' charges, and gives any maximum of the density on a bond between two like atoms of a non-metal or metalloid to those atoms.", "The remaining notes are on the crystal's structure and ground state.", "Without a U, the gap in r²SCAN+rVV10 of a compound with moments on an open d shell can be several times too narrow.", "r²SCAN+rVV10 can choose the wrong magnetic order, or give one to a crystal that really has none."], "caution": "The crystal's structure or ground state is in some doubt; see the notes after the results.", "structure": {"cell": {"a": 8.296, "b": 7.153, "c": 6.76}, "sites": [["Mg", "2a", 0, 0.1656, 0], ["Mn", "2a", 0, 0.8319, 0.4991], ["Mn", "4b", 0.2499, 0.3341, 0.4991], ["Se", "2a", 0, 0.1649, 0.3803], ["Se", "2a", 0, 0.8279, 0.8741], ["Se", "4b", 0.2476, 0.6658, 0.374]], "relaxed_in": "r²SCAN+rVV10", "starting_structure": "a calculated one from the Alexandria database"}, "values": {"mean_charges_e": {"Mg": 1.65, "Mn": 1.13, "Se": -1.26}, "mean_basin_volumes_Å3": {"Mg": 6.8, "Mn": 15.2, "Se": 37.0}}, "ground_state": {"method": "r²SCAN+rVV10", "program": "our DFT code", "energy_above_hull_meV_per_atom": 32, "magnetic_order": "antiferromagnetic"}, "notes_on_the_results": {"notes": ["The remaining notes are on the crystal's structure and ground state.", "A non-collinear magnetic order, of which none was calculated, is likely to be lower.", "In its magnetic order, a distortion strains the crystal by up to 0.4%, which is averaged out in the structure that is given."]}, "run_times": {"this_property": ["Our DFT code, r²SCAN+rVV10 single point with Bader charges (32 atoms, 54 k-points, spin-polarised): 2.4 min on 16 vCPUs (AMD EPYC)."]}}